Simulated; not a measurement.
{"formula": "MnNiRh4Ga2", "space_group": "P4/mmm", "property": "Bader charges", "method": {"name": "r²SCAN, with Bader's analysis of the density", "program": "our DFT code", "known_error": "In our tests on over 100 crystals, our DFT code's and VASP's mean charges of an element differed by 0.01 e in the median, and by about 0.3 e at most, in perchlorates, where our DFT code's match a calculation with all the electrons."}, "notes": ["Sites are numbered by element in the order of the structure's list, and are given only where an element's atoms differ by 0.05 e or more.", "A Bader charge is not an oxidation state: in a salt it's usually smaller, and in an alloy it also counts how the atoms share the space.", "Our own script averages the atoms' charges, and gives any maximum of the density on a bond between two like atoms of a non-metal or metalloid to those atoms.", "Electrons between the atoms, as in an electride, count as an atom's unless the density has a maximum there.", "The remaining notes are on the crystal's structure and ground state.", "r²SCAN can give a metal moments that are too large, or that the real one lacks, and can choose the wrong order."], "values": {"mean_charges_e": {"Mn": 0.87, "Ni": 0.31, "Rh": -0.58, "Ga": 0.58}, "charges_of_unlike_sites_e": {"Ga1": 0.61, "Ga2": 0.55}, "mean_basin_volumes_Å3": {"Mn": 9.9, "Ni": 10.4, "Rh": 16.1, "Ga": 11.0}}, "structure": {"cell": {"a": 4.226, "c": 5.973}, "sites": [["Mn", "1a", 0, 0, 0], ["Ni", "1d", 0.5, 0.5, 0.5], ["Rh", "4i", 0, 0.5, 0.2563], ["Ga", "1b", 0, 0, 0.5], ["Ga", "1c", 0.5, 0.5, 0]], "relaxed_in": "r²SCAN", "starting_structure": "a calculated one from the Open Quantum Materials Database"}, "ground_state": {"method": "r²SCAN", "program": "our DFT code", "energy_above_hull_meV_per_atom": 0, "magnetic_order": "ferromagnetic"}, "run_times": {"this_property": ["Our DFT code, r²SCAN single point with Bader charges (8 atoms, 810 k-points, spin-polarised): 79 s on 4 vCPUs (AMD EPYC)."]}}